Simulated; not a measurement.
{"subject": "Ge with C on 1.85% of the Ge sites (8.1×10²⁰ cm⁻³)", "series": ["Dopants on 1.85% of the Ge sites of Ge (8.1×10²⁰ cm⁻³)", "C in Ge"], "host": {"name": "Ge", "space_group": "Fd-3m", "conventional_vectors_ang": {"a": [5.676, 0.0, 0.0], "b": [0.0, 5.676, 0.0], "c": [0.0, 0.0, 5.676]}, "about": "Its lattice was relaxed beforehand in our DFT code, with r²SCAN. Its conduction edge is taken at L, whose valleys hold nearly all of its electrons, though at this lattice most of these methods put the valley at Γ a little lower.", "conduction_edge_at": "L", "valence_edge_at": "Γ"}, "cell": {"about": "One neutral dopant in a periodic cell with the undoped lattice, so the dopants form an ordered array, all of them substitutional, with no pairs, clusters or compensating defects. It doesn't show whether so much can be dissolved, or how much of it would be active in a real sample. In particular, one neutral dopant can't form a negative DX centre by taking another's electron.", "formula": "Ge53C", "nearest_dopants_apart_ang": 12.0, "vectors_ang": [[0.0, 8.515, 8.515], [8.515, 0.0, 8.515], [8.515, 8.515, 0.0]]}, "structure": {"method": "r²SCAN in VASP 6.6.1 (our patched build), on a k-mesh of 3×3×3, through Γ, with our own optimiser. PBEsol first relaxed 6 starts with no symmetry in a cell of 64 atoms: the dopant on its site, with its neighbours moved out or in, with a bond broken in either of two ways, and shaken. r²SCAN then relaxed the lowest few there, each with the symmetry that it nearly had, and the best once more with no symmetry and a bond stretched. The lowest, and up to three others that might be lower at this concentration, were then relaxed in this cell. A form with less symmetry is taken only if it's lower by about 0.03 eV. In r²SCAN, a dopant whose valence differs from the replaced atom's began with a moment, and unless one is given lost it, or was lower without it. A hybrid's own relaxation, which wasn't run, might trap a carrier that this leaves free.", "site": "Ge site, beside 4 Ge", "point_group": "-43m", "keeps_the_site's_symmetry": true, "dopant's_move_ang": 0.0, "bonds_ang": ["Ge 2.143", "Ge 2.143", "Ge 2.143", "Ge 2.143"], "the_replaced_atom's_bonds_ang": ["Ge 2.458", "Ge 2.458", "Ge 2.458", "Ge 2.458"], "atoms_near_the_dopant_ang": ["C 0.000 0.000 0.000", "Ge -1.237 1.237 1.237", "Ge 1.237 -1.237 1.237", "Ge -1.237 -1.237 -1.237", "Ge 1.237 1.237 -1.237", "Ge 2.792 2.792 0.008", "Ge -2.792 -2.792 0.008", "Ge 2.792 0.008 2.792", "Ge -0.008 -2.792 2.792", "Ge -2.792 0.008 -2.792", "Ge -0.008 2.792 -2.792", "Ge 0.008 2.792 2.792", "Ge -2.792 -0.008 2.792", "Ge -2.792 2.792 -0.008", "Ge 0.008 -2.792 -2.792", "Ge 2.792 -0.008 -2.792", "Ge 2.792 -2.792 -0.008"]}, "lattice_strain": {"method": "r²SCAN in VASP 6.6.1 (our patched build): the doped cell's stress, less the undoped cell's and corrected for the plane waves' cutoff and the forces left on its atoms, over the host's stiffness. This is the strain that would free the cell, to first order, averaged over the dopant's orientations. It includes the free carriers' own effect. The bands below are at the undoped lattice, and the gap's further change is the undoped host's under this strain, in r²SCAN.", "known_error": "Against measured lattices, for 17 dopants in Si, Ge, diamond, GaAs, GaSb and two oxides, the median error in the strain over the dopants' density was 0.25 Å³, or 9%, with every sign right, which passed our check. In those oxides, Nb's in SrTiO₃ was 1% too large, and Sn's in In₂O₃ 37% too small. It has no layered host.", "mean_linear_strain_percent": -0.651, "linear_strain_over_the_dopants'_density_ang3": -8.04, "gap's_further_change_eV": 0.066}, "bands": {"method": "Each method is a self-consistent run in VASP 6.6.1 (our patched build) on the structure above, with a Gaussian smearing of 0.08 eV and no spin–orbit coupling. Our own script unfolds its orbitals by projecting them on the host's Bloch states. A doped cell's band edge is where most of the weight of the host's edge state has gone, so the dopant's own states may lie in the gap beyond it. Where the dopant splits degenerate states, an edge or valley is the mean of those that fold onto one k-point of the cell. Changes are from the same cell with no dopant, and an edge's own shift is against the mean potential at the cores of the host's atoms beyond the dopant's neighbours. A share on an atom is that of the weight within all the atoms' spheres. Carriers count as free where over half of their orbital (or 35%, if that gives a whole number of them) lies on the host's few states nearest the edge, or nearly all on its nearest dozen, and the edge itself holds some. Two filled orbitals that share one such state evenly count as one. The plane waves reach 430 eV, with the PAW files C_GW and Ge_GW. The array folds host states near the conduction edge onto each other, and the dopant's self-consistent potential mixes them. The scattering potential is the root-mean-square matrix element between those that first become nearly level, about 0.25 eV from the edge and 0.64 Å⁻¹ apart, times the cell's volume. Where a second band is nearly level at the same wavevector, the mean includes the element with it too, which may be zero by symmetry. In the Born approximation the rate of scattering between them goes as its square. It isn't a mobility, and says nothing of scattering between other states. It's left out where the dopant mixes them strongly with further levels.", "known_error": "It missed our check on the differences between one host's dopants. In our tests on F in ZnO and Al in Si, a cutoff of 620 eV with finer grids moved the meta-GGAs' change of gap, Fermi level and mass by at most 1%. For Al in 54 atoms of Si, a finer k-mesh moved HSE06's by 3%, 1% and under 1%. The array's shape matters. For 147 dopants in two shapes of cell, scaled to one concentration, r²SCAN's change of gap differed by a median of 0.012 eV (28% of it), and for one in ten by over 0.04 eV, or more than its own size.", "HSE06, a screened hybrid": {"k_mesh": "2×2×2, through Γ", "spin": "It was run without spin.", "outcome": "It adds no carriers of its own, but the cell has no gap, and so is a semimetal.", "undoped_gap_eV": 0.752, "gap_change_eV": -0.2, "conduction_edge": {"shift_eV": -0.207, "weight_kept_percent": 77, "on_the_dopant_percent": 5.7, "split_between": [{"shift_eV": -0.207, "weight_percent": 77}, {"shift_eV": 0.437, "weight_percent": 22}]}, "valence_edge": {"shift_eV": -0.007, "weight_kept_percent": 97, "on_the_dopant_percent": 1.2}, "gap_between_the_cell's_filled_and_empty_bands_at_the_k_points_run_eV": 0.0, "next_valleys": [{"band": "conduction", "at": "Γ", "from_the_edge_when_undoped_eV": -0.035, "change_eV": null}, {"band": "conduction", "at": "0.81 of the way from Γ to X", "from_the_edge_when_undoped_eV": 0.318, "change_eV": 0.167}], "conduction_band_at_the_level_that_one_electron_for_each_dopant_would_reach": {"slope_over_the_undoped_band's": 0.92, "at_each_pair_of_k_points": [0.94, 0.95, 0.91, 0.91], "with_only_the_seven_nearest_put_down_to_the_array": 0.89, "with_the_array's_own_slowing": 0.85, "weight_kept_percent": 83, "on_the_dopant_percent": 4.1, "mostly_in_its_shell": "p", "on_the_replaced_atom_when_undoped_percent": 1.9}, "notes": ["The cell's own gap is narrower than that between these edges, since other states lie between them.", "In this method the undoped conduction band has another state 0.03 eV further into the gap than the edge that is followed, and so a narrower gap than is given."]}, "r²SCAN, a meta-GGA": {"k_mesh": "6×6×6, through Γ", "spin": "It was run without spin.", "outcome": "It adds no carriers of its own, but the cell has no gap, and so is a semimetal.", "undoped_gap_eV": 0.448, "gap_change_eV": -0.211, "conduction_edge": {"shift_eV": -0.23, "weight_kept_percent": 72, "on_the_dopant_percent": 6.5, "split_between": [{"shift_eV": -0.23, "weight_percent": 72}, {"shift_eV": 0.402, "weight_percent": 26}]}, "valence_edge": {"shift_eV": -0.019, "weight_kept_percent": 97, "on_the_dopant_percent": 1.2}, "gap_between_the_cell's_filled_and_empty_bands_at_the_k_points_run_eV": -0.011, "next_valleys": [{"band": "conduction", "at": "Γ", "from_the_edge_when_undoped_eV": -0.061, "change_eV": null}, {"band": "conduction", "at": "0.81 of the way from Γ to X", "from_the_edge_when_undoped_eV": 0.346, "change_eV": 0.171}], "conduction_band_at_the_level_that_one_electron_for_each_dopant_would_reach": {"slope_over_the_undoped_band's": 0.9, "at_each_pair_of_k_points": [0.93, 0.93, 0.89, 0.89], "with_only_the_seven_nearest_put_down_to_the_array": 0.87, "with_the_array's_own_slowing": 0.83, "weight_kept_percent": 79, "on_the_dopant_percent": 4.7, "mostly_in_its_shell": "p", "on_the_replaced_atom_when_undoped_percent": 1.9}, "notes": ["The cell's own gap is negative, as its filled and empty bands overlap.", "In this method the undoped conduction band has another state 0.06 eV further into the gap than the edge that is followed, and so a narrower gap than is given."]}, "TASK, a meta-GGA made for band gaps": {"k_mesh": "6×6×6, through Γ", "spin": "It was run without spin.", "outcome": "It adds no carriers of its own, but the cell has no gap, and so is a semimetal.", "undoped_gap_eV": 0.786, "gap_change_eV": -0.276, "conduction_edge": {"shift_eV": -0.296, "weight_kept_percent": 65, "on_the_dopant_percent": 7.4, "split_between": [{"shift_eV": -0.296, "weight_percent": 65}, {"shift_eV": 0.366, "weight_percent": 32}]}, "valence_edge": {"shift_eV": -0.02, "weight_kept_percent": 97, "on_the_dopant_percent": 1.2}, "gap_between_the_cell's_filled_and_empty_bands_at_the_k_points_run_eV": 0.0, "next_valleys": [{"band": "conduction", "at": "Γ", "from_the_edge_when_undoped_eV": -0.077, "change_eV": null}, {"band": "conduction", "at": "0.81 of the way from Γ to X", "from_the_edge_when_undoped_eV": 0.439, "change_eV": 0.184}], "conduction_band_at_the_level_that_one_electron_for_each_dopant_would_reach": {"slope_over_the_undoped_band's": 0.9, "at_each_pair_of_k_points": [0.9, 0.9, 0.9, 0.9], "with_only_the_seven_nearest_put_down_to_the_array": 0.86, "with_the_array's_own_slowing": 0.79, "weight_kept_percent": 72, "on_the_dopant_percent": 5.4, "mostly_in_its_shell": "p", "on_the_replaced_atom_when_undoped_percent": 1.9}, "scattering_potential_for_electrons_eV_ang3": 110.0, "notes": ["The cell's own gap is narrower than that between these edges, since other states lie between them.", "In this method the undoped conduction band has another state 0.08 eV further into the gap than the edge that is followed, and so a narrower gap than is given."]}, "LAK, a meta-GGA made for gaps and bonding": {"k_mesh": "6×6×6, through Γ", "spin": "It was run without spin.", "outcome": "It adds no carriers of its own, but the cell has no gap, and so is a semimetal.", "undoped_gap_eV": 0.754, "gap_change_eV": -0.244, "conduction_edge": {"shift_eV": -0.26, "weight_kept_percent": 68, "on_the_dopant_percent": 7.1, "split_between": [{"shift_eV": -0.26, "weight_percent": 68}, {"shift_eV": 0.368, "weight_percent": 30}]}, "valence_edge": {"shift_eV": -0.016, "weight_kept_percent": 97, "on_the_dopant_percent": 1.1}, "gap_between_the_cell's_filled_and_empty_bands_at_the_k_points_run_eV": 0.0, "next_valleys": [{"band": "conduction", "at": "Γ", "from_the_edge_when_undoped_eV": 0.032, "change_eV": null}, {"band": "conduction", "at": "0.81 of the way from Γ to X", "from_the_edge_when_undoped_eV": 0.301, "change_eV": 0.2}], "conduction_band_at_the_level_that_one_electron_for_each_dopant_would_reach": {"slope_over_the_undoped_band's": 0.9, "at_each_pair_of_k_points": [0.92, 0.92, 0.89, 0.89], "with_only_the_seven_nearest_put_down_to_the_array": 0.86, "with_the_array's_own_slowing": 0.81, "weight_kept_percent": 77, "on_the_dopant_percent": 5.0, "mostly_in_its_shell": "p", "on_the_replaced_atom_when_undoped_percent": 1.9}, "notes": ["The cell's own gap is narrower than that between these edges, since other states lie between them."]}, "agreement": "The methods agree on the number of free carriers. At the undoped lattice the gap narrows in HSE06, r²SCAN, TASK and LAK."}, "run_times": ["PBEsol relaxation of a doped cell in VASP, 6 runs (64 atoms): 217 to 432 s each on 8 vCPUs (AMD EPYC).", "r²SCAN relaxation of a doped cell in VASP, 2 runs (54 to 64 atoms): 347 to 522 s each on 16 vCPUs (AMD EPYC).", "r²SCAN relaxation of a doped cell in VASP (64 atoms): 1,123 s on 32 vCPUs (AMD EPYC).", "r²SCAN stress of the doped cell in VASP (54 atoms): 1,478 s on 16 vCPUs (AMD EPYC).", "r²SCAN stress of the undoped cell in VASP (54 atoms): 991 s on 16 vCPUs (AMD EPYC).", "r²SCAN bands of the doped cell in VASP (54 atoms): 2,431 s on 32 vCPUs (AMD EPYC).", "r²SCAN bands of the undoped cell in VASP (54 atoms): 500 s on 32 vCPUs (AMD EPYC).", "TASK bands of the doped cell in VASP (54 atoms): 643 s on 32 vCPUs (AMD EPYC).", "TASK bands of the undoped cell in VASP (54 atoms): 473 s on 32 vCPUs (AMD EPYC).", "LAK bands of the doped cell in VASP (54 atoms): 738 s on 32 vCPUs (AMD EPYC).", "LAK bands of the undoped cell in VASP (54 atoms): 755 s on 32 vCPUs (AMD EPYC).", "HSE06 bands of the doped cell in VASP (54 atoms): 2,309 s on 32 vCPUs (AMD EPYC).", "HSE06 bands of the undoped cell in VASP (54 atoms): 1,942 s on 32 vCPUs (AMD EPYC)."]}